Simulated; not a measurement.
{"formula": "Sr4Rh3O10", "space_group": "I4/mmm", "property": "relaxed structure and formation energy", "method": {"name": "r²SCAN", "program": "dft", "known_error": "On oxides and halides in our tests, it missed measured formation enthalpies by 0.07 eV per atom and volumes by 1% on average. Its competing phases and elements may have used any of our builds. Put on one zero, their energies agreed within 0.13 meV per atom in nine of ten, but about one magnetic run in fifty ended in another state."}, "notes": ["A learned potential took the relaxation's first steps, and DFT finished it. No distortion of lower symmetry was looked for, except any that an order of spins or orbitals brings, so the crystal may be unstable against one.", "The hull is built from a list of measured and predicted phases of these elements, in the same method. Most of those were relaxed by a learned potential and then loosely by DFT, which in a few left the potential's cell as it was.", "In our tests the cohesive energies of 22 transition metals missed by 0.4 eV per atom on average, and a compound carries its elements' errors in proportion.", "The states at the Fermi level are averaged over about 0.1 eV.", "A label such as Sr1 counts that element's sites, in the structure's order.", "The formation energy is relative to fcc Sr (ferromagnetic in r²SCAN, unlike the real metal; the moments lower that metal by about 8 meV per Sr atom), fcc Rh and O₂ molecules.", "Our list of phases has no other structure of this formula, so none was compared.", "Without a U, r²SCAN can turn an insulating oxide or halide with moments into a metal.", "The calculation leaves out spin–orbit coupling, which is strong on Rh, and can change or remove the moments, and with them the order and any gap.", "r²SCAN can give a metal moments that are too large, or that the real one lacks, and can choose the wrong order."], "caution": "Some of these results are doubtful; see the notes after them.", "values": {"formation_energy_eV_per_atom": -1.951, "energy_above_hull_meV_per_atom": 51, "cohesive_energy_eV_per_atom": 5.0, "band_gap_eV": 0.0, "states_at_fermi_level_per_eV_per_atom": 0.56, "unenhanced_sommerfeld_coefficient_mJ_per_K2_per_mol_of_atoms": 1.32, "density_g_per_cm3": 6.25, "volume_Å3_per_atom": 12.8, "magnetic_order": "ferromagnetic", "kind_of_order_is_decided_in_this_method": false, "net_moment_μB_per_formula_unit": 3.33, "dimensions_of_bonding": 3, "is_polar": false, "nearest_neighbours_Å": {"Rh–O": 1.95, "Sr–O": 2.44}, "neighbours": {"Sr1": "9 O (1 at 2.44, 4 at 2.65 and 4 at 2.78 Å)", "Sr2": "12 O (4 at 2.76, 4 at 2.78 and 4 at 2.79 Å) [SrO₁₂ cuboctahedron]", "Rh1 and Rh2": "6 O at 1.95 to 2.06 Å [RhO₆ octahedron]", "O1, O2 and O4": "2 Rh at 1.95 to 2.06 Å (175 to 180° apart) and 4 Sr at 2.65 to 2.79 Å", "O3": "1 Rh at 1.99 Å and 5 Sr (1 at 2.44 and 4 at 2.78 Å)"}, "shortest_distances_of_other_pairs_Å": {"Sr–Rh": 3.25, "Sr–Sr": 3.79, "Rh–Rh": 3.91}, "lowest_mixture_of_other_formulas": [{"formula": "SrRhO3", "space_group": "Cmcm", "share_of_atoms": 0.588, "formation_energy_eV_per_atom": -1.853, "structure_is_by_analogy": true}, {"formula": "Sr2RhO4", "space_group": "I4_1/acd", "share_of_atoms": 0.412, "formation_energy_eV_per_atom": -2.217, "structure_is_from": "the Materials Project"}], "energy_above_that_mixture_meV_per_atom": 51}, "structure": {"cell": {"a": 3.908, "c": 28.491}, "sites": [["Sr", "4e", 0, 0, 0.2976], ["Sr", "4e", 0, 0, 0.4306], ["Rh", "2a", 0, 0, 0], ["Rh", "4e", 0, 0, 0.1421], ["O", "4c", 0, 0.5, 0], ["O", "4e", 0, 0, 0.0697], ["O", "4e", 0, 0, 0.212], ["O", "8g", 0, 0.5, 0.1393]], "relaxed_in": "r²SCAN", "before_relaxation": {"source": "a calculated one from the Alexandria database", "space_group": "I4/mmm", "cell": {"a": 4.014, "c": 28.321}, "sites": [["Sr", "4e", 0, 0, 0.2988], ["Sr", "4e", 0, 0, 0.4312], ["Rh", "2a", 0, 0, 0], ["Rh", "4e", 0, 0, 0.1419], ["O", "4c", 0, 0.5, 0], ["O", "4e", 0, 0, 0.0695], ["O", "4e", 0, 0, 0.2124], ["O", "8g", 0, 0.5, 0.1385]]}}, "notes_on_the_results": {"notes": ["Through its 9 O, Sr1 shares faces with 5 Sr and 4 Rh, edges with 4 Sr, and corners with 8 Sr and 1 Rh. Through its 12 O, Sr2 shares faces with 6 Sr and 8 Rh, and corners with 12 Sr. Through its 6 O, Rh1 shares faces with 8 Sr, and corners with 6 Rh (Rh–O–Rh 180°). Through its 6 O, Rh2 shares faces with 8 Sr, and corners with 1 Sr and 5 Rh (Rh–O–Rh 175 to 180°).", "The magnetic order is undecided, since the lowest states are too close to rank with confidence."]}, "run_times": {"relaxation_and_ground_state": ["The learned potential PET-MAD, first guess at the structure, which DFT may not use (17 atoms): 13 s on 4 vCPUs (Intel Xeon).", "r²SCAN single point, 12 runs (17 atoms): from 10 s (81 k-points, light settings) to 32 s (81 k-points, spin-polarised, light settings) on 4 vCPUs (Intel Xeon), summing to 4.0 min.", "r²SCAN single point, 13 runs (spin-polarised): from 7 s (34 atoms, 64 k-points, light settings) to 42 s (34 atoms, 100 k-points, light settings) on 16 vCPUs, summing to 3.6 min.", "r²SCAN relaxation, 8 runs (spin-polarised): from 10 s (17 atoms, 200 k-points, 5 steps) to 66 s (34 atoms, 196 k-points, 10 steps) on 16 vCPUs (AMD EPYC), summing to 4.0 min.", "r²SCAN single point with band energies (17 atoms, 392 k-points, bands at 119 k-points, spin-polarised): 16 s on 16 vCPUs (AMD EPYC).", "Together these used 2.4 vCPU-hours."]}}